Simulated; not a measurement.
{"material": "amorphous SiO₂/largely crystalline HfO₂ with an oxide layer of 75% Dy and 25% Ti", "family": "dipole layers between amorphous silica and largely crystalline hafnia", "design": {"dopant": "Dy", "codopant": "Ti", "share": 25}, "added_cations_1e14_per_cm2": {"Dy": 5.44, "Ti": 1.81}, "method": "Learned potentials made this structure. NEP89 quenched the two films, and PET-MAD relaxed them, and then, with every mass set to 25 u, melted the middle of the stack at 5000 K, held it at 3200 K for 4.5 ps, cooled it to 1400 K in 9 ps and then to 100 K, and relaxed it. r²SCAN in our DFT code at 500 eV (PAW, Γ point, dipole correction) then relaxed it for up to 12 steps, towards 0.12 eV/Å. Atoms tagged 0 stayed where the potentials put them, and those tagged 2 moved as one body. The undoped stacks' and crystalline oxides' values were calculated beforehand in our DFT code, with the same PAW files. A threshold shift is the vacuum step of a blank, which is the same stack with a layer of HfO₂, less this stack's. The learned potential is poor for open 4f shells, so it melted Y in place of Dy, and only the DFT relaxation tells the two apart. There Dy is trivalent, with its 4f electrons held in the core, so their levels are left out of the gap.", "check_against_measurements": "This method missed its check: for six elements, differences between mean shifts were 0.32 V off, where 0.25 was allowed and predicting no change gives 0.44. That supports a large change's direction, and not its size. The other quantities are unchecked. Measured with Dy alone, in other stacks: about −0.25 V from a 1 nm cap, of which an unknown share reached the interface (Van Elshocht et al., Journal of Vacuum Science and Technology B 27, 209, 2009). Measured with Ti alone, in other stacks: about +0.25 V for 1 nm of its oxide (Maeng et al., Applied Physics Letters 96, 082905, 2010).", "limits": "There is no silicon channel, gate metal or fixed charge, and the layer was put at the interface by hand. The potentials have no explicit long-range electrostatics. PET-MAD's energies favour large dipoles more than r²SCAN's do, so it probably exaggerates differences between layers. The slab's free faces can set its gap. The melt's height is fixed by an assumed volume for each oxide, which the added thickness mostly repeats.", "note": "This is one small glass. Its step scatters from glass to glass by 0.6 to 1.2 V, depending on the layer, so only the mean of many is a prediction. A state's shares are as our DFT code divides it among the atoms, and another division would give other shares.", "caution": "Some of these results are doubtful; see the notes after them.", "zero_of_the_shifts": "The blank only adds HfO₂ to HfO₂, which should shift nothing, yet its vacuum step lies 0.26 ± 0.05 V from that of the stack with no layer, for an unknown cause. So the zero of these shifts is unsure by about that much, and those from the blank were mostly more negative than the measured ones. This layer's mean shift is negative from the blank and positive from the stack with no layer, so the calculation doesn't show which way it moves a threshold.", "threshold_shift_of_all_cells_V": {"mean": -0.188, "standard_error": 0.069, "cells": 127, "mean_from_the_stack_with_no_layer": 0.077}, "r2SCAN": {"vacuum_step_hafnia_less_silica_eV": -1.303, "slab_gap_eV": 3.812, "highest_filled_state_shares": {"O": 0.93, "Si": 0.01, "Hf": 0.02, "Dy": 0.04, "Ti": 0.0}, "lowest_empty_state_shares": {"O": 0.21, "Si": 0.0, "Hf": 0.04, "Dy": 0.01, "Ti": 0.74}, "threshold_shift_V": -0.323, "largest_force_left_eV_per_angstrom": 0.087, "dopants": {"Dy": {"effective_coordination_number": 4.89, "oxygen_bond_angstrom": 2.234, "share_of_its_oxygens_on_Si": 0.44, "share_of_its_oxygens_on_Hf": 0.52}, "Ti": {"effective_coordination_number": 4.16, "oxygen_bond_angstrom": 1.847, "share_of_its_oxygens_on_Si": 0.25, "share_of_its_oxygens_on_Hf": 0.5}}, "Si_O_Si_bridges": 41, "oxygens_on_one_Si": 14, "O_O_bonds": 0}, "structure_from_the_learned_potentials": {"cell_angstrom": [10.5, 10.5, 29.0], "elements": "O Si O O O O O O O O O O O Si Si Si O O Si Si O O O O Si Si O Si Si O Si O Si O O O O Si O Si Si O O O Si O O O O O Si O O O O O O O Si O Si O Si O O Si Si Si Si O O O O Hf O O O Hf O O O Hf O O Hf O O Hf Hf O O Hf O O O O Hf O O O O Hf Hf O Hf O Hf Hf O Hf O O O Hf O O Hf O O Hf O O O Hf Hf O Hf O O O O Hf Hf O O Hf O O O O O Hf O O Dy O Dy Dy O O O O O Dy Dy O O O O O Ti O Dy O Ti", "tags": "100110001110111100110010000011100110110001111101011010011110000111001100121121222111221122211111122121222221211212221121221121112212211221112221111111111111111111111", "positions_angstrom": [[9.25, 8.751, 9.962], [8.002, 7.991, 5.981], [7.133, 3.147, 7.352], [7.992, 6.553, 9.483], [1.256, 6.248, 10.508], [8.863, 3.274, 5.444], [6.727, 7.056, 5.594], [1.797, 2.548, 8.43], [7.905, 7.652, 16.221], [4.732, 5.312, 12.805], [6.742, 6.539, 13.957], [3.029, 1.208, 6.516], [10.089, 2.942, 13.219], [9.345, 7.425, 15.372], [9.583, 3.473, 11.779], [5.666, 5.29, 14.127], [7.755, 9.486, 5.319], [6.931, 1.698, 5.095], [4.889, 4.771, 11.315], [5.612, 10.051, 12.077], [6.109, 5.636, 7.727], [7.339, 0.576, 7.455], [10.428, 2.975, 10.454], [2.779, 5.827, 8.332], [5.842, 5.8, 6.14], [6.678, 1.872, 8.222], [9.803, 2.257, 7.899], [6.895, 0.259, 5.896], [4.488, 8.839, 9.402], [0.082, 8.014, 16.223], [0.658, 5.911, 11.978], [10.271, 7.116, 8.112], [10.006, 3.238, 6.581], [6.509, 8.753, 12.499], [5.363, 3.232, 11.247], [5.298, 10.439, 5.898], [6.022, 5.631, 10.506], [6.707, 2.325, 11.239], [10.113, 4.796, 7.027], [2.876, 5.554, 6.732], [8.895, 7.682, 8.77], [7.119, 1.945, 9.725], [8.806, 8.353, 14.096], [4.907, 9.812, 10.62], [1.159, 8.697, 12.65], [7.991, 3.17, 11.731], [8.03, 8.326, 7.565], [3.519, 5.096, 10.577], [1.516, 6.285, 6.148], [0.952, 9.782, 13.82], [10.182, 9.996, 10.628], [4.183, 9.732, 8.064], [6.425, 0.958, 12.019], [0.881, 2.665, 5.932], [4.234, 6.1, 6.009], [0.11, 7.384, 12.518], [9.371, 0.127, 11.846], [3.317, 7.813, 9.881], [2.722, 6.298, 9.851], [3.01, 3.944, 6.539], [10.464, 6.344, 6.688], [6.355, 4.455, 5.324], [4.367, 0.51, 7.102], [1.563, 5.13, 12.988], [0.219, 0.534, 9.5], [6.391, 6.391, 9.133], [2.219, 2.569, 6.851], [7.271, 3.165, 5.739], [0.348, 2.1, 9.133], [5.74, 7.856, 9.061], [9.401, 7.14, 5.682], [5.075, 1.674, 8.004], [6.081, 1.746, 18.182], [9.17, 10.009, 23.477], [0.717, 9.814, 19.56], [9.159, 1.822, 18.24], [5.67, 8.546, 22.084], [8.962, 5.876, 19.862], [2.17, 0.769, 21.897], [2.171, 3.294, 22.086], [7.421, 0.803, 23.853], [7.47, 8.465, 18.19], [2.204, 7.507, 18.136], [5.716, 7.377, 18.174], [7.42, 7.427, 22.374], [3.919, 6.054, 23.845], [3.904, 1.857, 20.296], [4.517, 4.089, 16.846], [2.171, 10.011, 23.479], [3.922, 8.861, 23.905], [9.168, 0.763, 21.894], [5.584, 0.683, 19.75], [10.274, 3.871, 16.491], [4.569, 8.339, 15.076], [1.542, 4.443, 19.158], [7.4, 7.271, 20.208], [7.597, 3.122, 18.694], [3.921, 0.803, 23.849], [2.171, 8.544, 22.086], [9.391, 4.17, 19.032], [5.671, 6.02, 21.892], [2.287, 6.132, 19.648], [3.92, 2.178, 22.378], [9.17, 3.289, 22.089], [5.671, 4.763, 23.474], [7.417, 3.613, 23.904], [3.919, 7.43, 22.376], [0.469, 3.137, 18.17], [7.419, 8.861, 23.901], [2.234, 0.707, 19.755], [8.454, 2.018, 15.378], [0.422, 3.61, 23.904], [9.099, 7.046, 18.295], [5.671, 10.012, 23.477], [9.172, 8.54, 22.086], [0.418, 6.051, 23.854], [9.257, 0.465, 19.663], [3.943, 10.102, 19.052], [9.174, 6.013, 21.893], [6.666, 8.61, 14.858], [2.165, 6.018, 21.895], [3.921, 3.613, 23.904], [2.635, 8.124, 13.011], [0.254, 8.246, 18.233], [0.42, 7.424, 22.379], [2.534, 3.686, 16.53], [5.598, 6.125, 19.719], [4.244, 5.028, 18.662], [0.421, 8.86, 23.905], [7.42, 6.054, 23.845], [7.463, 1.91, 20.322], [2.17, 4.762, 23.477], [7.419, 2.176, 22.379], [0.408, 6.981, 20.116], [3.94, 7.134, 20.33], [0.421, 2.175, 22.378], [5.67, 3.295, 22.083], [7.227, 9.945, 19.616], [7.288, 10.401, 14.486], [0.458, 1.856, 20.184], [5.673, 0.769, 21.897], [9.171, 4.761, 23.478], [0.418, 0.801, 23.849], [1.846, 1.513, 17.916], [8.19, 7.234, 12.362], [6.722, 3.938, 17.024], [1.097, 4.022, 14.778], [9.545, 0.685, 13.969], [7.112, 4.757, 19.795], [3.006, 10.218, 15.958], [1.061, 9.313, 11.155], [4.471, 2.19, 15.98], [9.553, 5.921, 14.811], [8.294, 4.137, 15.396], [4.08, 8.673, 17.34], [4.71, 5.44, 15.451], [6.244, 9.572, 16.826], [6.489, 3.921, 14.216], [1.46, 1.834, 14.94], [4.433, 10.308, 13.201], [2.668, 1.604, 16.182], [9.674, 5.158, 11.761], [6.523, 1.277, 15.953], [9.209, 9.611, 18.103], [3.297, 9.358, 14.237]]}, "structure_after_r2SCAN": {"cell_angstrom": [10.5, 10.5, 29.0], "elements": "O Si O O O O O O O O O O O Si Si Si O O Si Si O O O O Si Si O Si Si O Si O Si O O O O Si O Si Si O O O Si O O O O O Si O O O O O O O Si O Si O Si O O Si Si Si Si O O O O Hf O O O Hf O O O Hf O O Hf O O Hf Hf O O Hf O O O O Hf O O O O Hf Hf O Hf O Hf Hf O Hf O O O Hf O O Hf O O Hf O O O Hf Hf O Hf O O O O Hf Hf O O Hf O O O O O Hf O O Dy O Dy Dy O O O O O Dy Dy O O O O O Ti O Dy O Ti", "tags": "100110001110111100110010000011100110110001111101011010011110000111001100121121222111221122211111122121222221211212221121221121112212211221112221111111111111111111111", "positions_angstrom": [[9.286, 8.732, 9.933], [8.002, 7.991, 5.981], [7.133, 3.147, 7.352], [7.996, 6.554, 9.497], [1.292, 6.226, 10.513], [8.863, 3.274, 5.444], [6.727, 7.056, 5.594], [1.797, 2.548, 8.43], [7.999, 7.266, 16.223], [4.731, 5.075, 12.833], [6.724, 6.405, 13.798], [3.029, 1.208, 6.516], [10.088, 2.833, 13.227], [9.418, 7.105, 15.318], [9.628, 3.371, 11.768], [5.781, 5.09, 14.071], [7.755, 9.486, 5.319], [6.931, 1.698, 5.095], [4.916, 4.689, 11.296], [5.786, 9.935, 11.992], [6.109, 5.636, 7.727], [7.339, 0.576, 7.455], [10.483, 2.862, 10.461], [2.779, 5.827, 8.332], [5.842, 5.8, 6.14], [6.678, 1.872, 8.222], [9.803, 2.257, 7.899], [6.895, 0.259, 5.896], [4.508, 8.838, 9.393], [0.157, 7.71, 16.167], [0.688, 5.842, 11.971], [10.271, 7.116, 8.112], [10.006, 3.238, 6.581], [6.75, 8.652, 12.185], [5.396, 3.152, 11.172], [5.298, 10.439, 5.898], [6.067, 5.595, 10.54], [6.754, 2.26, 11.221], [10.113, 4.796, 7.027], [2.876, 5.554, 6.732], [8.895, 7.682, 8.77], [7.146, 1.87, 9.713], [8.76, 8.009, 14.079], [4.986, 9.837, 10.566], [0.946, 8.709, 12.753], [8.028, 3.124, 11.689], [8.03, 8.326, 7.565], [3.573, 5.097, 10.554], [1.516, 6.285, 6.148], [0.354, 9.724, 13.807], [10.193, 10.009, 10.529], [4.183, 9.732, 8.064], [6.523, 0.903, 12.057], [0.881, 2.665, 5.932], [4.234, 6.1, 6.009], [0.07, 7.284, 12.493], [9.263, 0.316, 11.522], [3.333, 7.822, 9.901], [2.749, 6.298, 9.85], [3.01, 3.944, 6.539], [10.464, 6.344, 6.688], [6.355, 4.455, 5.324], [4.367, 0.51, 7.102], [1.614, 5.034, 12.943], [0.34, 0.449, 9.368], [6.392, 6.366, 9.148], [2.219, 2.569, 6.851], [7.271, 3.165, 5.739], [0.372, 2.042, 9.105], [5.732, 7.82, 9.053], [9.401, 7.14, 5.682], [5.075, 1.674, 8.004], [6.132, 1.422, 18.227], [9.292, 9.556, 23.436], [0.859, 9.43, 19.474], [9.24, 1.425, 18.185], [5.792, 8.093, 22.043], [9.104, 5.474, 19.809], [2.292, 0.316, 21.856], [2.293, 2.841, 22.045], [7.542, 0.35, 23.812], [7.582, 8.045, 18.204], [2.317, 7.094, 18.084], [5.818, 6.969, 18.154], [7.541, 6.974, 22.333], [4.04, 5.6, 23.804], [4.01, 1.443, 20.264], [4.745, 3.775, 16.786], [2.292, 9.558, 23.438], [4.043, 8.408, 23.864], [9.29, 0.31, 21.853], [5.673, 0.263, 19.73], [10.529, 3.352, 16.315], [4.687, 7.945, 15.057], [1.653, 4.048, 19.039], [7.536, 6.852, 20.158], [7.704, 2.743, 18.696], [4.042, 0.35, 23.808], [2.292, 8.091, 22.046], [9.486, 3.829, 18.834], [5.793, 5.567, 21.851], [2.387, 5.72, 19.6], [4.042, 1.725, 22.337], [9.292, 2.836, 22.048], [5.792, 4.31, 23.433], [7.539, 3.16, 23.863], [4.04, 6.977, 22.335], [0.564, 2.719, 18.074], [7.541, 8.408, 23.86], [2.34, 0.344, 19.657], [8.456, 1.685, 15.35], [0.543, 3.157, 23.863], [9.236, 6.656, 18.255], [5.793, 9.559, 23.436], [9.294, 8.087, 22.045], [0.539, 5.598, 23.813], [9.361, 0.08, 19.628], [4.049, 9.699, 19.007], [9.295, 5.56, 21.852], [6.761, 8.257, 14.9], [2.286, 5.565, 21.854], [4.043, 3.16, 23.862], [2.411, 8.2, 13.226], [0.369, 7.866, 18.164], [0.541, 6.971, 22.338], [2.778, 3.353, 16.429], [5.72, 5.7, 19.69], [4.424, 4.584, 18.629], [0.542, 8.407, 23.864], [7.541, 5.601, 23.804], [7.622, 1.478, 20.286], [2.292, 4.309, 23.436], [7.541, 1.723, 22.338], [0.53, 6.562, 20.079], [4.057, 6.694, 20.285], [0.542, 1.722, 22.337], [5.792, 2.842, 22.042], [7.311, 9.536, 19.59], [7.192, 10.08, 14.44], [0.558, 1.456, 20.128], [5.794, 0.316, 21.856], [9.292, 4.308, 23.436], [0.54, 0.348, 23.808], [1.984, 1.172, 17.819], [8.19, 7.02, 12.216], [6.889, 3.56, 16.996], [1.314, 3.678, 14.598], [9.133, 0.477, 13.676], [7.263, 4.35, 19.818], [3.248, 9.922, 15.94], [0.985, 9.334, 11.253], [4.74, 1.893, 15.906], [9.657, 5.603, 14.805], [8.468, 3.793, 15.371], [4.184, 8.255, 17.337], [4.922, 5.194, 15.46], [6.356, 9.172, 16.845], [6.708, 3.802, 14.102], [2.082, 1.623, 14.578], [4.655, 10.011, 13.175], [2.933, 1.399, 16.054], [9.732, 5.048, 11.719], [6.656, 0.867, 16.088], [9.301, 9.211, 18.111], [3.565, 9.121, 14.288]]}, "notes_on_the_results": {"known_limit": "Where our DFT code holds a lanthanide's 4f shell in the core, it uses pslibrary's PAW files with an added f projector. That projector was set by agreement with VASP, so a repeat in VASP isn't wholly independent. "}, "run_times": ["melt and quench of 2 cells with the learned potential PET-MAD, 64 runs (165 atoms): 1,990 to 5,839 s each on 4 vCPUs (AMD EPYC, Intel Xeon).", "r²SCAN relaxation in our DFT code, 128 runs (165 atoms): 114 to 1,464 s each on 16 vCPUs (AMD EPYC, Intel Xeon).", "HSE06 single point in our DFT code, 4 runs (165 atoms): 517 to 882 s each on 16 vCPUs (AMD EPYC)."]}